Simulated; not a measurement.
{"material": "amorphous Ta₀.₆Sc₀.₄O₂.₁ on GaN", "family": "amorphous insulators on GaN and silicon carbide", "design": {"channel": "GaN", "host": "Ta", "guest": "Sc", "share": 0.4, "nitrogen": 0}, "what": "one periodic stack of amorphous Ta₀.₆Sc₀.₄O₂.₁ and GaN(0001), with two interfaces", "formula": "Ga120Sc14Ta20H18N120O80", "method": "Quenched from the melt with the learned potential PET-MAD, and partly relaxed in r²SCAN with the channel's inner planes held. The barriers use this stack's line-up, HSE06 edges for the channel, and dielectric-dependent PBE0 edges for the vibrating glass. The channel is two mirrored halves, whose backs are capped with hydrogen and face each other across a gap.", "check_against_measurements": {"summary": "Barriers for holes were compared with 18 photoemission values from three groups, mostly of simple oxides on GaN. A change of insulator within one group's values was 0.63 eV off, against 1.03 eV for predicting no change, but among the metal oxides alone it was hardly better than predicting no change. Barriers for electrons failed the same check (1.6 eV off, no better than no change), and oxynitrides, the interface's own dipole and the other properties are unchecked.", "properties": {"barrier for holes": {"bar": "missed, with an error in a change of 0.63 eV, where 0.5 was allowed and predicting no change gives 1.03", "least_change_taken_as_resolved": "0.65 eV"}}, "failed": {"barrier for electrons": "an error in a change of 1.63 eV, against a bar of 0.50 and 1.60 for predicting no change"}}, "known_limit": "Against 12 measured cases on GaN and SiC, ten of this method's conduction edges were within about 0.8 eV, as often high as low. MgO's was about 3 eV too low, and that of an oxide of Al and Ti 1.5 eV too high. So a change in the barrier for electrons between insulators was no better than predicting none.", "caveats": ["By our own rule, a cell is partly crystallised if its cations' strongest Bragg peak is over half a perfect crystal's. Glassy ones have 0.15 to 0.4 of it, and some lie between.", "The hybrid's gaps of these glasses can miss those of real films by about 2 eV either way. Silica's is 9.9 eV against a measured 8.9 (Afanas'ev and Stesmans, 2000), and MgO's barriers on GaN are 2.3 eV for holes and 0.1 for electrons, against a measured 1.2 and 2.8 (Supardan and colleagues, 2019)."], "against_photoemission": "This very pair wasn't compared. In the check's Ta₂O₅ on GaN, the insulator's conduction edge over the channel's valence edge is 0.78 eV above one group's measured value, and the barrier for holes is 0.44 eV above one group's measured value. This design may miss by another amount.", "quench_ps": 13.8, "partly_crystallised": false, "strongest_bragg_peak_of_the_cations": 0.261, "barriers_ev": {"electrons": 1.728, "holes": 1.003}, "r2scan_gap_at_one_k_point_ev": 2.41, "largest_force_left_ev_angstrom": 0.075, "structure_from_learned_potential": {"lattice_angstrom": [[9.567, 5.524, 0.0], [-9.567, 5.524, 0.0], [0.0, 0.0, 46.088]], "sites_fractional": [["Ga", 0.0028, 0.5035, 0.6063], ["Ga", 0.1714, 0.8371, 0.6088], ["Ga", 0.0003, 0.9965, 0.6093], ["Ga", 0.1646, 0.3324, 0.6101], ["Ga", 0.3368, 0.6707, 0.6095], ["Ga", 0.3347, 0.1675, 0.6086], ["Ga", 0.4992, 0.499, 0.6086], ["Ga", 0.6668, 0.836, 0.6084], ["Ga", 0.4997, 0.9996, 0.6078], ["Ga", 0.6645, 0.3344, 0.6079], ["Ga", 0.8341, 0.6674, 0.6083], ["Ga", 0.8386, 0.1705, 0.6082], ["N", 0.1704, 0.6701, 0.5948], ["N", 0.3358, 0.0033, 0.5943], ["N", 0.1667, 0.1677, 0.5956], ["N", 0.3313, 0.499, 0.5963], ["N", 0.5018, 0.8353, 0.5938], ["N", 0.4983, 0.334, 0.594], ["N", 0.6657, 0.6672, 0.5951], ["N", 0.8358, 0.0018, 0.5955], ["N", 0.6693, 0.1677, 0.595], ["N", 0.8334, 0.5, 0.5948], ["N", 0.0018, 0.8322, 0.5943], ["N", 0.0033, 0.3358, 0.5942], ["Ga", 0.168, 0.6679, 0.5524], ["Ga", 0.3336, 0.0005, 0.5522], ["Ga", 0.1667, 0.1669, 0.553], ["Ga", 0.3327, 0.4997, 0.5532], ["Ga", 0.5002, 0.8335, 0.5521], ["Ga", 0.4995, 0.3333, 0.5521], ["Ga", 0.6664, 0.6667, 0.5526], ["Ga", 0.8338, 0.0001, 0.5527], ["Ga", 0.667, 0.1666, 0.5525], ["Ga", 0.833, 0.5, 0.5523], ["Ga", 0.0005, 0.8333, 0.5524], ["Ga", 0.0008, 0.3332, 0.5521], ["N", 0.0, 0.5, 0.5385], ["N", 0.1667, 0.8333, 0.5385], ["N", 0.0, 0.0, 0.5385], ["N", 0.1667, 0.3333, 0.5385], ["N", 0.3333, 0.6667, 0.5385], ["N", 0.3333, 0.1667, 0.5385], ["N", 0.5, 0.5, 0.5385], ["N", 0.6667, 0.8333, 0.5385], ["N", 0.5, 0.0, 0.5385], ["N", 0.6667, 0.3333, 0.5385], ["N", 0.8333, 0.6667, 0.5385], ["N", 0.8333, 0.1667, 0.5385], ["Ga", 0.0, 0.5, 0.4961], ["Ga", 0.1667, 0.8333, 0.4961], ["Ga", 0.0, 0.0, 0.4961], ["Ga", 0.1667, 0.3333, 0.4961], ["Ga", 0.3333, 0.6667, 0.4961], ["Ga", 0.3333, 0.1667, 0.4961], ["Ga", 0.5, 0.5, 0.4961], ["Ga", 0.6667, 0.8333, 0.4961], ["Ga", 0.5, 0.0, 0.4961], ["Ga", 0.6667, 0.3333, 0.4961], ["Ga", 0.8333, 0.6667, 0.4961], ["Ga", 0.8333, 0.1667, 0.4961], ["N", 0.1667, 0.6667, 0.4822], ["N", 0.3333, 1.0, 0.4822], ["N", 0.1667, 0.1667, 0.4822], ["N", 0.3333, 0.5, 0.4822], ["N", 0.5, 0.8333, 0.4822], ["N", 0.5, 0.3333, 0.4822], ["N", 0.6667, 0.6667, 0.4822], ["N", 0.8333, 1.0, 0.4822], ["N", 0.6667, 0.1667, 0.4822], ["N", 0.8333, 0.5, 0.4822], ["N", 0.0, 0.8333, 0.4822], ["N", 1.0, 0.3333, 0.4822], ["Ga", 0.1667, 0.6667, 0.4397], ["Ga", 0.3333, 1.0, 0.4397], ["Ga", 0.1667, 0.1667, 0.4397], ["Ga", 0.3333, 0.5, 0.4397], ["Ga", 0.5, 0.8333, 0.4397], ["Ga", 0.5, 0.3333, 0.4397], ["Ga", 0.6667, 0.6667, 0.4397], ["Ga", 0.8333, 1.0, 0.4397], ["Ga", 0.6667, 0.1667, 0.4397], ["Ga", 0.8333, 0.5, 0.4397], ["Ga", 0.0, 0.8333, 0.4397], ["Ga", 1.0, 0.3333, 0.4397], ["N", 0.0, 0.5, 0.4258], ["N", 0.1667, 0.8333, 0.4258], ["N", 0.0, 0.0, 0.4258], ["N", 0.1667, 0.3333, 0.4258], ["N", 0.3333, 0.6667, 0.4258], ["N", 0.3333, 0.1667, 0.4258], ["N", 0.5, 0.5, 0.4258], ["N", 0.6667, 0.8333, 0.4258], ["N", 0.5, 0.0, 0.4258], ["N", 0.6667, 0.3333, 0.4258], ["N", 0.8333, 0.6667, 0.4258], ["N", 0.8333, 0.1667, 0.4258], ["Ga", 0.0, 0.5, 0.3834], ["Ga", 0.1667, 0.8333, 0.3834], ["Ga", 0.0, 0.0, 0.3834], ["Ga", 0.1667, 0.3333, 0.3834], ["Ga", 0.3333, 0.6667, 0.3834], ["Ga", 0.3333, 0.1667, 0.3834], ["Ga", 0.5, 0.5, 0.3834], ["Ga", 0.6667, 0.8333, 0.3834], ["Ga", 0.5, 0.0, 0.3834], ["Ga", 0.6667, 0.3333, 0.3834], ["Ga", 0.8333, 0.6667, 0.3834], ["Ga", 0.8333, 0.1667, 0.3834], ["N", 0.1667, 0.6667, 0.3695], ["N", 0.3333, 1.0, 0.3695], ["N", 0.1667, 0.1667, 0.3695], ["N", 0.3333, 0.5, 0.3695], ["N", 0.5, 0.8333, 0.3695], ["N", 0.5, 0.3333, 0.3695], ["N", 0.6667, 0.6667, 0.3695], ["N", 0.8333, 1.0, 0.3695], ["N", 0.6667, 0.1667, 0.3695], ["N", 0.8333, 0.5, 0.3695], ["N", 0.0, 0.8333, 0.3695], ["N", 1.0, 0.3333, 0.3695], ["H", 0.3333, 1.0, 0.3474], ["H", 0.1667, 0.1667, 0.3474], ["H", 0.3333, 0.5, 0.3474], ["H", 0.5, 0.8333, 0.3474], ["H", 0.6667, 0.6667, 0.3474], ["H", 0.6667, 0.1667, 0.3474], ["H", 0.8333, 0.5, 0.3474], ["H", 0.0, 0.8333, 0.3474], ["H", 1.0, 0.3333, 0.3474], ["Ga", 0.9948, 0.4979, 0.002], ["Ga", 0.1658, 0.8307, 0.0045], ["Ga", 0.996, 0.9989, 0.9995], ["Ga", 0.168, 0.3401, 0.996], ["Ga", 0.3314, 0.6661, 0.0003], ["Ga", 0.328, 0.1646, 0.9998], ["Ga", 0.5058, 0.5022, 0.9991], ["Ga", 0.6623, 0.8354, 0.0013], ["Ga", 0.4919, 0.9962, 0.9991], ["Ga", 0.6706, 0.3291, 0.0035], ["Ga", 0.8356, 0.6674, 0.0017], ["Ga", 0.8276, 0.1655, 0.998], ["N", 0.1658, 0.6637, 0.0158], ["N", 0.331, 0.0018, 0.0148], ["N", 0.1629, 0.1701, 0.0117], ["N", 0.3369, 0.499, 0.0127], ["N", 0.4951, 0.8333, 0.014], ["N", 0.4994, 0.3305, 0.0124], ["N", 0.6683, 0.67, 0.0137], ["N", 0.8323, 0.0017, 0.0138], ["N", 0.6589, 0.1539, 0.0151], ["N", 0.832, 0.5025, 0.0163], ["N", 0.9993, 0.8358, 0.0145], ["N", 0.9981, 0.3301, 0.0123], ["Ga", 0.1671, 0.6659, 0.0573], ["Ga", 0.3344, 0.0011, 0.0568], ["Ga", 0.1658, 0.1677, 0.0553], ["Ga", 0.3335, 0.4994, 0.0555], ["Ga", 0.4991, 0.8338, 0.0563], ["Ga", 0.4996, 0.333, 0.056], ["Ga", 0.6668, 0.6671, 0.0563], ["Ga", 0.8334, 0.0009, 0.056], ["Ga", 0.6659, 0.1636, 0.0567], ["Ga", 0.8339, 0.5008, 0.0576], ["Ga", 0.9995, 0.834, 0.0569], ["Ga", 0.9999, 0.332, 0.0554], ["N", 0.0, 0.5, 0.0702], ["N", 0.1667, 0.8333, 0.0702], ["N", 0.0, 0.0, 0.0702], ["N", 0.1667, 0.3333, 0.0702], ["N", 0.3333, 0.6667, 0.0702], ["N", 0.3333, 0.1667, 0.0702], ["N", 0.5, 0.5, 0.0702], ["N", 0.6667, 0.8333, 0.0702], ["N", 0.5, 0.0, 0.0702], ["N", 0.6667, 0.3333, 0.0702], ["N", 0.8333, 0.6667, 0.0702], ["N", 0.8333, 0.1667, 0.0702], ["Ga", 0.0, 0.5, 0.1127], ["Ga", 0.1667, 0.8333, 0.1127], ["Ga", 0.0, 0.0, 0.1127], ["Ga", 0.1667, 0.3333, 0.1127], ["Ga", 0.3333, 0.6667, 0.1127], ["Ga", 0.3333, 0.1667, 0.1127], ["Ga", 0.5, 0.5, 0.1127], ["Ga", 0.6667, 0.8333, 0.1127], ["Ga", 0.5, 0.0, 0.1127], ["Ga", 0.6667, 0.3333, 0.1127], ["Ga", 0.8333, 0.6667, 0.1127], ["Ga", 0.8333, 0.1667, 0.1127], ["N", 0.1667, 0.6667, 0.1266], ["N", 0.3333, 1.0, 0.1266], ["N", 0.1667, 0.1667, 0.1266], ["N", 0.3333, 0.5, 0.1266], ["N", 0.5, 0.8333, 0.1266], ["N", 0.5, 0.3333, 0.1266], ["N", 0.6667, 0.6667, 0.1266], ["N", 0.8333, 1.0, 0.1266], ["N", 0.6667, 0.1667, 0.1266], ["N", 0.8333, 0.5, 0.1266], ["N", 0.0, 0.8333, 0.1266], ["N", 1.0, 0.3333, 0.1266], ["Ga", 0.1667, 0.6667, 0.1691], ["Ga", 0.3333, 1.0, 0.1691], ["Ga", 0.1667, 0.1667, 0.1691], ["Ga", 0.3333, 0.5, 0.1691], ["Ga", 0.5, 0.8333, 0.1691], ["Ga", 0.5, 0.3333, 0.1691], ["Ga", 0.6667, 0.6667, 0.1691], ["Ga", 0.8333, 1.0, 0.1691], ["Ga", 0.6667, 0.1667, 0.1691], ["Ga", 0.8333, 0.5, 0.1691], ["Ga", 0.0, 0.8333, 0.1691], ["Ga", 1.0, 0.3333, 0.1691], ["N", 0.0, 0.5, 0.1829], ["N", 0.1667, 0.8333, 0.1829], ["N", 0.0, 0.0, 0.1829], ["N", 0.1667, 0.3333, 0.1829], ["N", 0.3333, 0.6667, 0.1829], ["N", 0.3333, 0.1667, 0.1829], ["N", 0.5, 0.5, 0.1829], ["N", 0.6667, 0.8333, 0.1829], ["N", 0.5, 0.0, 0.1829], ["N", 0.6667, 0.3333, 0.1829], ["N", 0.8333, 0.6667, 0.1829], ["N", 0.8333, 0.1667, 0.1829], ["Ga", 0.0, 0.5, 0.2254], ["Ga", 0.1667, 0.8333, 0.2254], ["Ga", 0.0, 0.0, 0.2254], ["Ga", 0.1667, 0.3333, 0.2254], ["Ga", 0.3333, 0.6667, 0.2254], ["Ga", 0.3333, 0.1667, 0.2254], ["Ga", 0.5, 0.5, 0.2254], ["Ga", 0.6667, 0.8333, 0.2254], ["Ga", 0.5, 0.0, 0.2254], ["Ga", 0.6667, 0.3333, 0.2254], ["Ga", 0.8333, 0.6667, 0.2254], ["Ga", 0.8333, 0.1667, 0.2254], ["N", 0.1667, 0.6667, 0.2393], ["N", 0.3333, 1.0, 0.2393], ["N", 0.1667, 0.1667, 0.2393], ["N", 0.3333, 0.5, 0.2393], ["N", 0.5, 0.8333, 0.2393], ["N", 0.5, 0.3333, 0.2393], ["N", 0.6667, 0.6667, 0.2393], ["N", 0.8333, 1.0, 0.2393], ["N", 0.6667, 0.1667, 0.2393], ["N", 0.8333, 0.5, 0.2393], ["N", 0.0, 0.8333, 0.2393], ["N", 1.0, 0.3333, 0.2393], ["H", 0.3333, 1.0, 0.2614], ["H", 0.1667, 0.1667, 0.2614], ["H", 0.3333, 0.5, 0.2614], ["H", 0.5, 0.8333, 0.2614], ["H", 0.6667, 0.6667, 0.2614], ["H", 0.6667, 0.1667, 0.2614], ["H", 0.8333, 0.5, 0.2614], ["H", 0.0, 0.8333, 0.2614], ["H", 1.0, 0.3333, 0.2614], ["Sc", 0.768, 0.4168, 0.8847], ["O", 0.0144, 0.9868, 0.6486], ["O", 0.0489, 0.3474, 0.8334], ["O", 0.3361, 0.1759, 0.6494], ["O", 0.3873, 0.7219, 0.7411], ["Sc", 0.1441, 0.1453, 0.6731], ["Ta", 0.7647, 0.2476, 0.9349], ["O", 0.1375, 0.8634, 0.9134], ["O", 0.1698, 0.6408, 0.9164], ["O", 0.8999, 0.3685, 0.9114], ["O", 0.566, 0.5161, 0.9604], ["O", 0.6, 0.0239, 0.7629], ["Ta", 0.7067, 0.5622, 0.9337], ["O", 0.4308, 0.5103, 0.8615], ["O", 0.0309, 0.6565, 0.6991], ["O", 0.7333, 0.8949, 0.7449], ["Ta", 0.8939, 0.9384, 0.7254], ["O", 0.3338, 0.2697, 0.7004], ["O", 0.8008, 0.2612, 0.8574], ["O", 0.1786, 0.8508, 0.7995], ["O", 0.5393, 0.0228, 0.8516], ["O", 0.1279, 0.6757, 0.7522], ["O", 0.0636, 0.5735, 0.8086], ["O", 0.7395, 0.7582, 0.9185], ["O", 0.4113, 0.8177, 0.7971], ["Ta", 0.4932, 0.3346, 0.6749], ["O", 0.5283, 0.1935, 0.6921], ["O", 0.6508, 0.1147, 0.906], ["O", 0.9014, 0.6199, 0.9089], ["O", 0.3292, 0.8149, 0.6932], ["O", 0.1378, 0.4794, 0.7028], ["Sc", 0.9884, 0.0511, 0.8611], ["Ta", 0.9203, 0.4122, 0.8307], ["Ta", 0.5077, 0.826, 0.6744], ["O", 0.2188, 0.7928, 0.8549], ["Sc", 0.8181, 0.4935, 0.7127], ["O", 0.6486, 0.4891, 0.6949], ["Ta", 0.8108, 0.9446, 0.9369], ["O", 0.8492, 0.6087, 0.7477], ["O", 0.959, 0.9695, 0.9589], ["Sc", 0.4881, 0.5747, 0.817], ["O", 0.5024, 0.9978, 0.6481], ["Sc", 0.0254, 0.763, 0.7721], ["O", 0.9235, 0.5446, 0.857], ["O", 0.8462, 0.7987, 0.6979], ["Sc", 0.2399, 0.0988, 0.7337], ["O", 0.1872, 0.4397, 0.8913], ["O", 0.6598, 0.8594, 0.9617], ["Sc", 0.8121, 0.8219, 0.819], ["Sc", 0.6741, 0.1685, 0.6684], ["Sc", 0.5701, 0.13, 0.7329], ["O", 0.4566, 0.0057, 0.9586], ["Ta", 0.2606, 0.5378, 0.9308], ["O", 0.6109, 0.0073, 0.6977], ["Ta", 0.2377, 0.7361, 0.8179], ["O", 0.1704, 0.8349, 0.9641], ["O", 0.1794, 0.2179, 0.8584], ["O", 0.541, 0.7071, 0.6958], ["O", 0.187, 0.8569, 0.6483], ["O", 0.4387, 0.5992, 0.9142], ["Sc", 0.0412, 0.7574, 0.8742], ["O", 0.3355, 0.6686, 0.961], ["Ta", 0.2244, 0.1713, 0.8123], ["O", 0.8606, 0.047, 0.8989], ["Ta", 0.7271, 0.4845, 0.7779], ["O", 0.8441, 0.3329, 0.6946], ["Ta", 0.0477, 0.6769, 0.9378], ["O", 0.1584, 0.9857, 0.6946], ["O", 0.6011, 0.8482, 0.8824], ["O", 0.0222, 0.5019, 0.6467], ["O", 0.1318, 0.3116, 0.6519], ["O", 0.1911, 0.383, 0.9561], ["Ta", 0.0082, 0.3705, 0.6717], ["O", 0.8361, 0.6764, 0.6481], ["O", 0.7659, 0.3213, 0.9718], ["O", 0.6611, 0.6928, 0.845], ["O", 0.7826, 0.381, 0.8023], ["O", 0.0269, 0.5398, 0.9636], ["O", 0.804, 0.0063, 0.8422], ["O", 0.6764, 0.347, 0.7462], ["O", 0.0326, 0.0436, 0.815], ["O", 0.8545, 0.2052, 0.6484], ["O", 0.9539, 0.8591, 0.858], ["Ta", 0.3052, 0.9987, 0.9386], ["O", 0.372, 0.697, 0.648], ["Ta", 0.5349, 0.8349, 0.7666], ["O", 0.6162, 0.7569, 0.7934], ["O", 0.6337, 0.3146, 0.647], ["Ta", 0.2255, 0.4145, 0.8535], ["O", 0.2927, 0.1325, 0.9594], ["O", 0.302, 0.594, 0.8306], ["O", 0.6586, 0.8338, 0.6487], ["O", 0.3794, 0.0849, 0.9016], ["O", 0.367, 0.0319, 0.7307], ["Sc", 0.3362, 0.9934, 0.6785], ["Ta", 0.5796, 0.6609, 0.884], ["O", 0.5811, 0.3003, 0.8629], ["Ta", 0.45, 0.12, 0.8633], ["O", 0.6768, 0.3752, 0.9267], ["Sc", 0.6719, 0.6681, 0.6719], ["O", 0.8275, 0.1311, 0.9556], ["O", 0.329, 0.1052, 0.8337], ["O", 0.0273, 0.93, 0.7498], ["O", 0.8616, 0.6583, 0.9611], ["O", 0.2664, 0.1686, 0.7741], ["O", 0.5087, 0.486, 0.6491], ["O", 0.3032, 0.3679, 0.8145], ["Sc", 0.0133, 0.8076, 0.671], ["O", 0.8497, 0.6802, 0.7987], ["Ta", 0.1995, 0.6641, 0.7177], ["Ta", 0.7035, 0.0409, 0.8712], ["O", 0.9986, 0.1129, 0.7071], ["O", 0.5682, 0.4773, 0.7907], ["O", 0.6493, 0.5354, 0.8928]]}, "structure_after_r2scan": {"lattice_angstrom": [[9.567, 5.524, 0.0], [-9.567, 5.524, 0.0], [0.0, 0.0, 46.088]], "sites_fractional": [["Ga", 0.0029, 0.5032, 0.6066], ["Ga", 0.1693, 0.8356, 0.6075], ["Ga", 0.0007, 0.9968, 0.6094], ["Ga", 0.1646, 0.3328, 0.61], ["Ga", 0.3366, 0.6711, 0.6098], ["Ga", 0.3349, 0.168, 0.6081], ["Ga", 0.4996, 0.4988, 0.6088], ["Ga", 0.6664, 0.8352, 0.6086], ["Ga", 0.501, 0.9997, 0.6075], ["Ga", 0.6644, 0.3332, 0.6085], ["Ga", 0.8342, 0.6676, 0.6085], ["Ga", 0.8384, 0.1708, 0.6085], ["N", 0.1702, 0.669, 0.5945], ["N", 0.3362, 0.0032, 0.5942], ["N", 0.1669, 0.1681, 0.5956], ["N", 0.3319, 0.4996, 0.5965], ["N", 0.5019, 0.8348, 0.5938], ["N", 0.4995, 0.3343, 0.594], ["N", 0.6658, 0.6669, 0.5951], ["N", 0.8357, 0.0019, 0.5957], ["N", 0.6698, 0.1681, 0.5949], ["N", 0.8331, 0.4996, 0.5952], ["N", 0.0007, 0.8325, 0.594], ["N", 0.0032, 0.3358, 0.5942], ["Ga", 0.1679, 0.6675, 0.5524], ["Ga", 0.3339, 0.0007, 0.5522], ["Ga", 0.1666, 0.167, 0.553], ["Ga", 0.3329, 0.4998, 0.5533], ["Ga", 0.5002, 0.8334, 0.5522], ["Ga", 0.4998, 0.3335, 0.5522], ["Ga", 0.6664, 0.6667, 0.5527], ["Ga", 0.8337, 0.0002, 0.553], ["Ga", 0.6672, 0.1669, 0.5526], ["Ga", 0.8329, 0.5, 0.5525], ["Ga", 0.0, 0.8333, 0.5523], ["Ga", 0.0007, 0.3333, 0.5522], ["N", 0.0, 0.5, 0.5385], ["N", 0.1667, 0.8333, 0.5385], ["N", 0.0, 0.0, 0.5385], ["N", 0.1667, 0.3333, 0.5385], ["N", 0.3333, 0.6667, 0.5385], ["N", 0.3333, 0.1667, 0.5385], ["N", 0.5, 0.5, 0.5385], ["N", 0.6667, 0.8333, 0.5385], ["N", 0.5, 0.0, 0.5385], ["N", 0.6667, 0.3333, 0.5385], ["N", 0.8333, 0.6667, 0.5385], ["N", 0.8333, 0.1667, 0.5385], ["Ga", 0.0, 0.5, 0.4961], ["Ga", 0.1667, 0.8333, 0.4961], ["Ga", 0.0, 0.0, 0.4961], ["Ga", 0.1667, 0.3333, 0.4961], ["Ga", 0.3333, 0.6667, 0.4961], ["Ga", 0.3333, 0.1667, 0.4961], ["Ga", 0.5, 0.5, 0.4961], ["Ga", 0.6667, 0.8333, 0.4961], ["Ga", 0.5, 0.0, 0.4961], ["Ga", 0.6667, 0.3333, 0.4961], ["Ga", 0.8333, 0.6667, 0.4961], ["Ga", 0.8333, 0.1667, 0.4961], ["N", 0.1667, 0.6667, 0.4822], ["N", 0.3333, 1.0, 0.4822], ["N", 0.1667, 0.1667, 0.4822], ["N", 0.3333, 0.5, 0.4822], ["N", 0.5, 0.8333, 0.4822], ["N", 0.5, 0.3333, 0.4822], ["N", 0.6667, 0.6667, 0.4822], ["N", 0.8333, 1.0, 0.4822], ["N", 0.6667, 0.1667, 0.4822], ["N", 0.8333, 0.5, 0.4822], ["N", 0.0, 0.8333, 0.4822], ["N", 1.0, 0.3333, 0.4822], ["Ga", 0.1667, 0.6667, 0.4397], ["Ga", 0.3333, 1.0, 0.4397], ["Ga", 0.1667, 0.1667, 0.4397], ["Ga", 0.3333, 0.5, 0.4397], ["Ga", 0.5, 0.8333, 0.4397], ["Ga", 0.5, 0.3333, 0.4397], ["Ga", 0.6667, 0.6667, 0.4397], ["Ga", 0.8333, 1.0, 0.4397], ["Ga", 0.6667, 0.1667, 0.4397], ["Ga", 0.8333, 0.5, 0.4397], ["Ga", 0.0, 0.8333, 0.4397], ["Ga", 1.0, 0.3333, 0.4397], ["N", 0.0, 0.5, 0.4258], ["N", 0.1667, 0.8333, 0.4258], ["N", 0.0, 0.0, 0.4258], ["N", 0.1667, 0.3333, 0.4258], ["N", 0.3333, 0.6667, 0.4258], ["N", 0.3333, 0.1667, 0.4258], ["N", 0.5, 0.5, 0.4258], ["N", 0.6667, 0.8333, 0.4258], ["N", 0.5, 0.0, 0.4258], ["N", 0.6667, 0.3333, 0.4258], ["N", 0.8333, 0.6667, 0.4258], ["N", 0.8333, 0.1667, 0.4258], ["Ga", 0.0, 0.5, 0.3834], ["Ga", 0.1667, 0.8333, 0.3834], ["Ga", 0.0, 0.0, 0.3834], ["Ga", 0.1667, 0.3333, 0.3834], ["Ga", 0.3333, 0.6667, 0.3834], ["Ga", 0.3333, 0.1667, 0.3834], ["Ga", 0.5, 0.5, 0.3834], ["Ga", 0.6667, 0.8333, 0.3834], ["Ga", 0.5, 0.0, 0.3834], ["Ga", 0.6667, 0.3333, 0.3834], ["Ga", 0.8333, 0.6667, 0.3834], ["Ga", 0.8333, 0.1667, 0.3834], ["N", 0.1667, 0.6667, 0.3695], ["N", 0.3333, 1.0, 0.3695], ["N", 0.1667, 0.1667, 0.3695], ["N", 0.3333, 0.5, 0.3695], ["N", 0.5, 0.8333, 0.3695], ["N", 0.5, 0.3333, 0.3695], ["N", 0.6667, 0.6667, 0.3695], ["N", 0.8333, 1.0, 0.3695], ["N", 0.6667, 0.1667, 0.3695], ["N", 0.8333, 0.5, 0.3695], ["N", 0.0, 0.8333, 0.3695], ["N", 1.0, 0.3333, 0.3695], ["H", 0.3333, 1.0, 0.3474], ["H", 0.1667, 0.1667, 0.3474], ["H", 0.3333, 0.5, 0.3474], ["H", 0.5, 0.8333, 0.3474], ["H", 0.6667, 0.6667, 0.3474], ["H", 0.6667, 0.1667, 0.3474], ["H", 0.8333, 0.5, 0.3474], ["H", 0.0, 0.8333, 0.3474], ["H", 1.0, 0.3333, 0.3474], ["Ga", 0.9949, 0.4973, 0.0014], ["Ga", 0.1665, 0.8299, 0.0041], ["Ga", 0.9959, 0.998, 0.9994], ["Ga", 0.169, 0.3394, 0.9965], ["Ga", 0.3319, 0.6653, 0.0004], ["Ga", 0.3275, 0.1635, 0.9995], ["Ga", 0.5069, 0.502, 0.9989], ["Ga", 0.6626, 0.8356, 0.0011], ["Ga", 0.4922, 0.9964, 0.9987], ["Ga", 0.6712, 0.3291, 0.0033], ["Ga", 0.8359, 0.6667, 0.0015], ["Ga", 0.8284, 0.1652, 0.998], ["N", 0.1661, 0.6633, 0.0157], ["N", 0.3312, 0.0013, 0.0148], ["N", 0.1629, 0.1688, 0.0119], ["N", 0.3382, 0.4988, 0.0129], ["N", 0.4955, 0.8336, 0.014], ["N", 0.4993, 0.3296, 0.0123], ["N", 0.6693, 0.6703, 0.0137], ["N", 0.8329, 0.0014, 0.0139], ["N", 0.6597, 0.1538, 0.015], ["N", 0.833, 0.5024, 0.0163], ["N", 0.0002, 0.8356, 0.0144], ["N", 0.9986, 0.33, 0.0124], ["Ga", 0.167, 0.6658, 0.0571], ["Ga", 0.3345, 0.001, 0.0567], ["Ga", 0.1657, 0.1675, 0.0552], ["Ga", 0.3337, 0.4995, 0.0555], ["Ga", 0.4991, 0.834, 0.0562], ["Ga", 0.4995, 0.3329, 0.0558], ["Ga", 0.6669, 0.6672, 0.0562], ["Ga", 0.8335, 0.0009, 0.0559], ["Ga", 0.6659, 0.1635, 0.0566], ["Ga", 0.8341, 0.501, 0.0575], ["Ga", 0.9996, 0.834, 0.0567], ["Ga", 0.9999, 0.3321, 0.0553], ["N", 0.0, 0.5, 0.0702], ["N", 0.1667, 0.8333, 0.0702], ["N", 0.0, 0.0, 0.0702], ["N", 0.1667, 0.3333, 0.0702], ["N", 0.3333, 0.6667, 0.0702], ["N", 0.3333, 0.1667, 0.0702], ["N", 0.5, 0.5, 0.0702], ["N", 0.6667, 0.8333, 0.0702], ["N", 0.5, 0.0, 0.0702], ["N", 0.6667, 0.3333, 0.0702], ["N", 0.8333, 0.6667, 0.0702], ["N", 0.8333, 0.1667, 0.0702], ["Ga", 0.0, 0.5, 0.1127], ["Ga", 0.1667, 0.8333, 0.1127], ["Ga", 0.0, 0.0, 0.1127], ["Ga", 0.1667, 0.3333, 0.1127], ["Ga", 0.3333, 0.6667, 0.1127], ["Ga", 0.3333, 0.1667, 0.1127], ["Ga", 0.5, 0.5, 0.1127], ["Ga", 0.6667, 0.8333, 0.1127], ["Ga", 0.5, 0.0, 0.1127], ["Ga", 0.6667, 0.3333, 0.1127], ["Ga", 0.8333, 0.6667, 0.1127], ["Ga", 0.8333, 0.1667, 0.1127], ["N", 0.1667, 0.6667, 0.1266], ["N", 0.3333, 1.0, 0.1266], ["N", 0.1667, 0.1667, 0.1266], ["N", 0.3333, 0.5, 0.1266], ["N", 0.5, 0.8333, 0.1266], ["N", 0.5, 0.3333, 0.1266], ["N", 0.6667, 0.6667, 0.1266], ["N", 0.8333, 1.0, 0.1266], ["N", 0.6667, 0.1667, 0.1266], ["N", 0.8333, 0.5, 0.1266], ["N", 0.0, 0.8333, 0.1266], ["N", 1.0, 0.3333, 0.1266], ["Ga", 0.1667, 0.6667, 0.1691], ["Ga", 0.3333, 1.0, 0.1691], ["Ga", 0.1667, 0.1667, 0.1691], ["Ga", 0.3333, 0.5, 0.1691], ["Ga", 0.5, 0.8333, 0.1691], ["Ga", 0.5, 0.3333, 0.1691], ["Ga", 0.6667, 0.6667, 0.1691], ["Ga", 0.8333, 1.0, 0.1691], ["Ga", 0.6667, 0.1667, 0.1691], ["Ga", 0.8333, 0.5, 0.1691], ["Ga", 0.0, 0.8333, 0.1691], ["Ga", 1.0, 0.3333, 0.1691], ["N", 0.0, 0.5, 0.1829], ["N", 0.1667, 0.8333, 0.1829], ["N", 0.0, 0.0, 0.1829], ["N", 0.1667, 0.3333, 0.1829], ["N", 0.3333, 0.6667, 0.1829], ["N", 0.3333, 0.1667, 0.1829], ["N", 0.5, 0.5, 0.1829], ["N", 0.6667, 0.8333, 0.1829], ["N", 0.5, 0.0, 0.1829], ["N", 0.6667, 0.3333, 0.1829], ["N", 0.8333, 0.6667, 0.1829], ["N", 0.8333, 0.1667, 0.1829], ["Ga", 0.0, 0.5, 0.2254], ["Ga", 0.1667, 0.8333, 0.2254], ["Ga", 0.0, 0.0, 0.2254], ["Ga", 0.1667, 0.3333, 0.2254], ["Ga", 0.3333, 0.6667, 0.2254], ["Ga", 0.3333, 0.1667, 0.2254], ["Ga", 0.5, 0.5, 0.2254], ["Ga", 0.6667, 0.8333, 0.2254], ["Ga", 0.5, 0.0, 0.2254], ["Ga", 0.6667, 0.3333, 0.2254], ["Ga", 0.8333, 0.6667, 0.2254], ["Ga", 0.8333, 0.1667, 0.2254], ["N", 0.1667, 0.6667, 0.2393], ["N", 0.3333, 1.0, 0.2393], ["N", 0.1667, 0.1667, 0.2393], ["N", 0.3333, 0.5, 0.2393], ["N", 0.5, 0.8333, 0.2393], ["N", 0.5, 0.3333, 0.2393], ["N", 0.6667, 0.6667, 0.2393], ["N", 0.8333, 1.0, 0.2393], ["N", 0.6667, 0.1667, 0.2393], ["N", 0.8333, 0.5, 0.2393], ["N", 0.0, 0.8333, 0.2393], ["N", 1.0, 0.3333, 0.2393], ["H", 0.3333, 1.0, 0.2614], ["H", 0.1667, 0.1667, 0.2614], ["H", 0.3333, 0.5, 0.2614], ["H", 0.5, 0.8333, 0.2614], ["H", 0.6667, 0.6667, 0.2614], ["H", 0.6667, 0.1667, 0.2614], ["H", 0.8333, 0.5, 0.2614], ["H", 0.0, 0.8333, 0.2614], ["H", 1.0, 0.3333, 0.2614], ["Sc", 0.753, 0.4057, 0.8839], ["O", 0.0167, 0.9889, 0.6486], ["O", 0.0416, 0.347, 0.8359], ["O", 0.337, 0.174, 0.6489], ["O", 0.389, 0.728, 0.7406], ["Sc", 0.147, 0.148, 0.6729], ["Ta", 0.7643, 0.2481, 0.9348], ["O", 0.1316, 0.8577, 0.9137], ["O", 0.1756, 0.6413, 0.916], ["O", 0.8983, 0.3658, 0.911], ["O", 0.5703, 0.5158, 0.9607], ["O", 0.6006, 0.027, 0.7635], ["Ta", 0.7101, 0.5633, 0.9335], ["O", 0.4283, 0.5082, 0.8621], ["O", 0.0327, 0.6629, 0.699], ["O", 0.7325, 0.897, 0.7453], ["Ta", 0.8916, 0.9422, 0.725], ["O", 0.3358, 0.2745, 0.6996], ["O", 0.7887, 0.2609, 0.8571], ["O", 0.1739, 0.8483, 0.799], ["O", 0.5266, 0.0184, 0.8519], ["O", 0.1255, 0.6743, 0.7518], ["O", 0.0619, 0.5729, 0.8099], ["O", 0.7388, 0.7568, 0.9189], ["O", 0.406, 0.813, 0.7971], ["Ta", 0.4958, 0.3325, 0.6751], ["O", 0.5182, 0.1808, 0.693], ["O", 0.6471, 0.1135, 0.9067], ["O", 0.9002, 0.6158, 0.9093], ["O", 0.3329, 0.827, 0.694], ["O", 0.1396, 0.4846, 0.7022], ["Sc", 0.9792, 0.0523, 0.8617], ["Ta", 0.9137, 0.413, 0.831], ["Ta", 0.5078, 0.8246, 0.6749], ["O", 0.2161, 0.8053, 0.8548], ["Sc", 0.8202, 0.4951, 0.7136], ["O", 0.6505, 0.4866, 0.6947], ["Ta", 0.8092, 0.944, 0.937], ["O", 0.8481, 0.6145, 0.7476], ["O", 0.9578, 0.9689, 0.9589], ["Sc", 0.4827, 0.5775, 0.8173], ["O", 0.5042, 0.9982, 0.6477], ["Sc", 0.0247, 0.7674, 0.7708], ["O", 0.9113, 0.5426, 0.8571], ["O", 0.8452, 0.8021, 0.6977], ["Sc", 0.2368, 0.1096, 0.7337], ["O", 0.186, 0.4322, 0.893], ["O", 0.6583, 0.8599, 0.9617], ["Sc", 0.8073, 0.8274, 0.8187], ["Sc", 0.6753, 0.1658, 0.6702], ["Sc", 0.5639, 0.1413, 0.7362], ["O", 0.4571, 0.0075, 0.9585], ["Ta", 0.2611, 0.533, 0.9314], ["O", 0.6198, 0.0011, 0.6965], ["Ta", 0.2346, 0.7386, 0.8185], ["O", 0.1729, 0.8315, 0.9639], ["O", 0.1735, 0.215, 0.858], ["O", 0.5361, 0.7002, 0.6956], ["O", 0.1803, 0.8524, 0.6468], ["O", 0.4392, 0.5932, 0.9152], ["Sc", 0.0318, 0.7561, 0.8742], ["O", 0.3366, 0.6663, 0.9613], ["Ta", 0.2095, 0.174, 0.812], ["O", 0.853, 0.0441, 0.8992], ["Ta", 0.7266, 0.4943, 0.7787], ["O", 0.8452, 0.334, 0.6949], ["Ta", 0.0503, 0.6734, 0.937], ["O", 0.1687, 0.9899, 0.6942], ["O", 0.5912, 0.8437, 0.8834], ["O", 0.0215, 0.5016, 0.6468], ["O", 0.132, 0.3121, 0.6515], ["O", 0.194, 0.3783, 0.9568], ["Ta", 0.0086, 0.3707, 0.6718], ["O", 0.8368, 0.6787, 0.6481], ["O", 0.7656, 0.3234, 0.9717], ["O", 0.6555, 0.6959, 0.8449], ["O", 0.7792, 0.3863, 0.8022], ["O", 0.0304, 0.5356, 0.9631], ["O", 0.7923, 0.0042, 0.843], ["O", 0.6791, 0.3561, 0.7465], ["O", 0.0175, 0.0398, 0.8158], ["O", 0.8538, 0.2058, 0.6485], ["O", 0.9455, 0.8599, 0.8593], ["Ta", 0.3035, 0.9962, 0.9383], ["O", 0.3669, 0.6989, 0.6483], ["Ta", 0.5348, 0.8387, 0.7665], ["O", 0.6144, 0.7601, 0.7937], ["O", 0.6326, 0.3098, 0.6477], ["Ta", 0.2212, 0.4144, 0.8544], ["O", 0.2893, 0.1282, 0.9593], ["O", 0.2951, 0.5962, 0.8334], ["O", 0.6553, 0.8287, 0.6487], ["O", 0.3676, 0.0781, 0.9006], ["O", 0.3703, 0.0589, 0.742], ["Sc", 0.3326, 0.991, 0.6729], ["Ta", 0.5763, 0.6568, 0.884], ["O", 0.5631, 0.2898, 0.863], ["Ta", 0.4296, 0.1109, 0.8616], ["O", 0.6743, 0.373, 0.9261], ["Sc", 0.6708, 0.6664, 0.6722], ["O", 0.8274, 0.1315, 0.9561], ["O", 0.3219, 0.1072, 0.8297], ["O", 0.0247, 0.9314, 0.7485], ["O", 0.8633, 0.6561, 0.9613], ["O", 0.2323, 0.1815, 0.773], ["O", 0.5098, 0.4831, 0.6491], ["O", 0.2969, 0.3727, 0.8155], ["Sc", 0.012, 0.8096, 0.6716], ["O", 0.8483, 0.6854, 0.7985], ["Ta", 0.2008, 0.6689, 0.7173], ["Ta", 0.688, 0.0337, 0.8717], ["O", 0.0031, 0.1167, 0.7066], ["O", 0.5648, 0.4818, 0.7911], ["O", 0.6517, 0.5366, 0.8922]]}, "definitions": "The barrier for holes is the channel's valence edge less the insulator's, and that for electrons is the insulator's conduction edge less the channel's. By our own rule, the glass's valence edge passes over one filled level for every 20 anions, which in oxides usually puts it 0.2 to 0.7 eV under the highest, and with nitrogen can put it further. Its conduction edge passes over up to as many empty levels that are spread over fewer than ten atoms.", "run_times": ["r²SCAN and HSE06 on the channel's crystal (4 atoms): 11 s on 16 vCPUs (Intel Xeon).", "melt, quench and vibrations of the glass with PET-MAD, 6 runs (99 atoms): 2,067 to 2,148 s each on 4 vCPUs (AMD EPYC).", "r²SCAN relaxation of the glass in the DFT code, 6 runs (99 atoms): 135 to 538 s each on 16 vCPUs (AMD EPYC, Intel Xeon).", "levels of the glass in the DFT code, once with HSE06 and twice with dielectric-dependent PBE0, 6 runs (99 atoms): 218 to 419 s each on 16 vCPUs (AMD EPYC).", "melt and quench of the insulator on the channel with PET-MAD, 10 runs (282 atoms): 587 to 1,859 s each on 16 vCPUs (AMD EPYC, Intel Xeon).", "r²SCAN relaxation of the stack in the DFT code, 10 runs (372 atoms): 340 to 882 s each on 16 vCPUs (AMD EPYC, Intel Xeon)."]}